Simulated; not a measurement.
{"formula": "Y4RhIn3", "space_group": "P4/mmm", "property": "magnetic moments under pressure", "method": {"name": "r²SCAN, from cells of slightly less and more volume with the shape and atoms relaxed, at 0 K", "program": "dft", "known_error": "In our tests of r²SCAN on three strongly magnetic metals, the net moment's fall with pressure was within 12% of the measured one in two of them, but three times too small in YFe₂, and in 29 crystals whose d ln m/d ln V was 1 or more, another meta-GGA found no magnetic order in half, and typically differed by a factor of two in the rest."}, "caution": "The crystal's structure or ground state is in some doubt; see the notes after the results.", "structure": {"cell": {"a": 3.462, "c": 16.586}, "sites": [["Y", "2g", 0, 0, 0.101], ["Y", "2g", 0, 0, 0.3678], ["Rh", "1c", 0.5, 0.5, 0], ["In", "1d", 0.5, 0.5, 0.5], ["In", "2h", 0.5, 0.5, 0.237]], "relaxed_in": "r²SCAN", "starting_structure": "a calculated one from the Alexandria database"}, "values": {"log_moment_slope_with_log_volume": 0.8, "hydrostatic_bulk_modulus_GPa": 69.8}, "ground_state": {"method": "r²SCAN", "program": "dft", "energy_above_hull_meV_per_atom": 50, "magnetic_order": "antiferromagnetic", "kind_of_order_is_decided_in_this_method": false}, "notes_on_the_results": {"notes": ["With 2% less and more volume (steps of 0.02 in ln V), and the shape and atoms relaxed, in the same magnetic order, the pressure changes by +1.45 and −1.34 GPa, which is a bulk modulus of 69.8 GPa. Each 1% of volume changes a by 0.33% and c by 0.34%.", "The integral of the spin density's size, which is 0.09 μB per atom, changes by −1.52% when squeezed and by +1.66% when stretched, so d ln m/d ln V is 0.80.", "The remaining notes are on the crystal's structure and ground state.", "The magnetic order is undecided, since the lowest states are too close to rank with confidence. DFT often gives a metal weak moments that the real one lacks, so this one's may not be real."]}, "run_times": {"this_property": ["r²SCAN relaxation in a fixed cell, 7 runs (8 atoms, 484 k-points, spin-polarised): from 18 s to 52 s (both of those: 2 steps) on 16 vCPUs, summing to 3.6 min."]}}